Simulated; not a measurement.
{"formula": "K2SnI2Br2", "space_group": "C2/m", "property": "spin–orbit splittings at the band edges", "method": {"name": "r²SCAN with spin–orbit coupling", "program": "dft", "known_error": "In our tests on 11 semiconductors with no atom heavier than tellurium, r²SCAN's split-off energies were typically 5% under the measured ones (in Carrier and Wei, arXiv:cond-mat/0403409), while its gaps are usually too narrow, and its spin splittings have had only one test against measurement (Sakano et al., arXiv:1205.3005)."}, "notes": ["The bands, and so the gap, were made self-consistent with spin–orbit coupling, with no atom moved.", "The crystal has an inversion, which with time reversal keeps every level twofold, so no band's spins are split.", "Coordinates of k are in the reciprocal axes of the conventional cell.", "The remaining notes are on the crystal's structure and ground state.", "The gap of a halide in r²SCAN+rVV10 is typically 25 to 35% too narrow, by our tests."], "structure": {"cell": {"a": 16.431, "b": 4.527, "c": 8.382, "beta": 117.94}, "sites": [["K", "4i", 0.1519, 0, 0.5971], ["Sn", "2a", 0, 0, 0], ["I", "4i", 0.4723, 0, 0.2417], ["Br", "4i", 0.1957, 0, 0.2524]], "relaxed_in": "r²SCAN+rVV10", "starting_structure": "a calculated one from the Alexandria database"}, "values": {"r²SCAN_gap_without_the_coupling_eV": 2.43, "r²SCAN_gap_with_the_coupling_eV": 2.34, "valence_top_at": "near k = (0.96, 0.12, −0.5)", "conduction_bottom_at": "zone-boundary point k = (0, 0, 0.5)", "valence_spin_splitting_meV": 0, "valence_spin_splitting_coefficient_α_eV_Å": 0, "conduction_spin_splitting_meV": 0, "conduction_spin_splitting_coefficient_α_eV_Å": 0}, "ground_state": {"method": "r²SCAN+rVV10", "program": "dft", "energy_above_hull_meV_per_atom": 49, "magnetic_order": "none"}, "notes_on_the_results": {"notes": ["Without the coupling, neither edge is a threefold level that lies clear of the other bands, so no split-off energy is given."]}, "run_times": {"this_property": ["r²SCAN single point, 2 runs (7 atoms): 9 s (45 k-points) and 26 s (144 k-points) on 4 vCPUs (Intel Xeon).", "r²SCAN single point with band energies, 3 runs (7 atoms, 45 k-points): from 23 s (bands at 41 k-points) to 36 s (bands at 87 k-points) on 4 vCPUs (Intel Xeon), summing to 88 s.", "r²SCAN+SOC single point with band energies (7 atoms, 45 k-points, with a search for the band edges over many further k-points): 17 s on 16 vCPUs (Intel Xeon).", "Together these used 13 vCPU-minutes."]}}